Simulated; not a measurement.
{"formula": "Sc4Au5Al", "space_group": "P4/mmm", "property": "Bader charges", "method": {"name": "r²SCAN, with Bader's analysis of the density", "program": "our DFT code", "known_error": "In our tests on over 100 crystals, our DFT code's and VASP's mean charges of an element differed by 0.01 e in the median, and by about 0.3 e at most, in perchlorates, where our DFT code's match a calculation with all the electrons."}, "notes": ["Sites are numbered by element in the order of the structure's list, and are given only where an element's atoms differ by 0.05 e or more.", "A Bader charge is not an oxidation state: in a salt it's usually smaller, and in an alloy it also counts how the atoms share the space.", "Our own script averages the atoms' charges, and gives any maximum of the density on a bond between two like atoms of a non-metal or metalloid to those atoms.", "Electrons between the atoms, as in an electride, count as an atom's unless the density has a maximum there.", "The values leave out spin–orbit coupling."], "values": {"mean_charges_e": {"Sc": 1.66, "Au": -1.61, "Al": 1.44}, "charges_of_unlike_sites_e": {"Au1": -1.66, "Au2": -1.62, "Au3": -1.59}, "mean_basin_volumes_Å3": {"Sc": 10.9, "Au": 26.8, "Al": 9.6}}, "structure": {"cell": {"a": 3.356, "c": 16.62}, "sites": [["Sc", "2g", 0, 0, 0.1026], ["Sc", "2g", 0, 0, 0.3087], ["Au", "1c", 0.5, 0.5, 0], ["Au", "2h", 0.5, 0.5, 0.2051], ["Au", "2h", 0.5, 0.5, 0.4087], ["Al", "1b", 0, 0, 0.5]], "relaxed_in": "r²SCAN", "starting_structure": "a calculated one from the Alexandria database"}, "ground_state": {"method": "r²SCAN", "program": "our DFT code", "energy_above_hull_meV_per_atom": 90, "magnetic_order": "none"}, "run_times": {"this_property": ["Our DFT code, r²SCAN single point with Bader charges (10 atoms, 484 k-points): 22 s on 4 vCPUs (AMD EPYC)."]}}